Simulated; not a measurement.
{"material": "amorphous Si₀.₇Nd₀.₃O₁.₈₅ on GaN", "family": "amorphous insulators on GaN and silicon carbide", "design": {"channel": "GaN", "host": "Si", "guest": "Nd", "share": 0.3, "nitrogen": 0}, "what": "one periodic stack of amorphous Si₀.₇Nd₀.₃O₁.₈₅ and GaN(0001), with two interfaces", "formula": "Ga120Nd12H18N120O83Si28", "method": "Quenched from the melt with the learned potential PET-MAD, and partly relaxed in r²SCAN (our DFT code) with the channel's inner planes held. The barriers use this stack's line-up, HSE06 edges for the channel, and dielectric-dependent PBE0 edges for the vibrating glass. The channel is two mirrored halves, whose backs are capped with hydrogen and face each other across a gap.", "check_against_measurements": {"summary": "Barriers for holes were compared with 18 photoemission values from three groups, mostly of simple oxides on GaN. A change of insulator within one group's values was 0.63 eV off, against 1.03 eV for predicting no change, but among the metal oxides alone it was hardly better than predicting no change. Barriers for electrons failed the same check (1.6 eV off, no better than no change), and oxynitrides, the interface's own dipole and the other properties are unchecked.", "properties": {"barrier for holes": {"bar": "missed, with an error in a change of 0.63 eV, where 0.5 was allowed and predicting no change gives 1.03", "least_change_taken_as_resolved": "0.65 eV"}}, "failed": {"barrier for electrons": "an error in a change of 1.63 eV, against a bar of 0.50 and 1.60 for predicting no change"}}, "known_limit": "Against 12 measured cases on GaN and SiC, ten of this method's conduction edges were within about 0.8 eV, as often high as low. MgO's was about 3 eV too low, and that of an oxide of Al and Ti 1.5 eV too high. So a change in the barrier for electrons between insulators was no better than predicting none. Where our DFT code holds a lanthanide's 4f shell in the core, it uses pslibrary's PAW files with an added f projector. That projector was set by agreement with VASP, so a repeat in VASP isn't wholly independent.", "caveats": ["The learned potential treated Nd as La. DFT has Nd with its 4f shell in the core, so the edges leave out any 4f levels.", "By our own rule, a cell is partly crystallised if its cations' strongest Bragg peak is over half a perfect crystal's. Glassy ones have 0.15 to 0.4 of it, and some lie between.", "The hybrid's gaps of these glasses can miss those of real films by about 2 eV either way. Silica's is 9.9 eV against a measured 8.9 (Afanas'ev and Stesmans, 2000), and MgO's barriers on GaN are 2.3 eV for holes and 0.1 for electrons, against a measured 1.2 and 2.8 (Supardan and colleagues, 2019)."], "against_photoemission": "This very pair wasn't compared. In the check's SiO₂ on GaN, the barrier for holes is within 0.1 eV of the median of 2 series of measurements (whose values span 1.2 eV). This design may miss by another amount.", "quench_ps": 13.8, "partly_crystallised": false, "strongest_bragg_peak_of_the_cations": 0.241, "barriers_ev": {"electrons": 3.048, "holes": 1.591}, "r2scan_gap_at_one_k_point_ev": 1.389, "largest_force_left_ev_angstrom": 0.042, "structure_from_learned_potential": {"lattice_angstrom": [[9.567, 5.524, 0.0], [-9.567, 5.524, 0.0], [0.0, 0.0, 47.242]], "sites_fractional": [["Ga", 0.0016, 0.5037, 0.5904], ["Ga", 0.1718, 0.832, 0.5925], ["Ga", 0.0047, 0.9969, 0.5946], ["Ga", 0.1548, 0.3254, 0.5913], ["Ga", 0.3316, 0.6603, 0.5915], ["Ga", 0.3393, 0.1654, 0.5968], ["Ga", 0.5001, 0.4996, 0.5974], ["Ga", 0.6768, 0.8338, 0.5928], ["Ga", 0.5037, 0.9984, 0.5942], ["Ga", 0.6695, 0.3275, 0.5952], ["Ga", 0.835, 0.6641, 0.5941], ["Ga", 0.8486, 0.1715, 0.5931], ["N", 0.1709, 0.6675, 0.5778], ["N", 0.3383, 0.0001, 0.5803], ["N", 0.1695, 0.1652, 0.5818], ["N", 0.3297, 0.4909, 0.5809], ["N", 0.5041, 0.8295, 0.5817], ["N", 0.5047, 0.3344, 0.5822], ["N", 0.6667, 0.6628, 0.5805], ["N", 0.8402, 0.0013, 0.5799], ["N", 0.6747, 0.1636, 0.5809], ["N", 0.83, 0.4968, 0.5805], ["N", 0.0034, 0.8299, 0.58], ["N", 0.0019, 0.3398, 0.5771], ["Ga", 0.1672, 0.6673, 0.5376], ["Ga", 0.334, 0.0005, 0.5392], ["Ga", 0.1675, 0.1657, 0.5394], ["Ga", 0.3337, 0.4986, 0.539], ["Ga", 0.5009, 0.8335, 0.5392], ["Ga", 0.5006, 0.3338, 0.5403], ["Ga", 0.6662, 0.6652, 0.5393], ["Ga", 0.8344, 0.0003, 0.5387], ["Ga", 0.6679, 0.1667, 0.5393], ["Ga", 0.8318, 0.4995, 0.5389], ["Ga", 0.0002, 0.8326, 0.5389], ["Ga", 0.0002, 0.3341, 0.537], ["N", 0.0, 0.5, 0.5254], ["N", 0.1667, 0.8333, 0.5254], ["N", 0.0, 0.0, 0.5254], ["N", 0.1667, 0.3333, 0.5254], ["N", 0.3333, 0.6667, 0.5254], ["N", 0.3333, 0.1667, 0.5254], ["N", 0.5, 0.5, 0.5254], ["N", 0.6667, 0.8333, 0.5254], ["N", 0.5, 0.0, 0.5254], ["N", 0.6667, 0.3333, 0.5254], ["N", 0.8333, 0.6667, 0.5254], ["N", 0.8333, 0.1667, 0.5254], ["Ga", 0.0, 0.5, 0.484], ["Ga", 0.1667, 0.8333, 0.484], ["Ga", 0.0, 0.0, 0.484], ["Ga", 0.1667, 0.3333, 0.484], ["Ga", 0.3333, 0.6667, 0.484], ["Ga", 0.3333, 0.1667, 0.484], ["Ga", 0.5, 0.5, 0.484], ["Ga", 0.6667, 0.8333, 0.484], ["Ga", 0.5, 0.0, 0.484], ["Ga", 0.6667, 0.3333, 0.484], ["Ga", 0.8333, 0.6667, 0.484], ["Ga", 0.8333, 0.1667, 0.484], ["N", 0.1667, 0.6667, 0.4704], ["N", 0.3333, 1.0, 0.4704], ["N", 0.1667, 0.1667, 0.4704], ["N", 0.3333, 0.5, 0.4704], ["N", 0.5, 0.8333, 0.4704], ["N", 0.5, 0.3333, 0.4704], ["N", 0.6667, 0.6667, 0.4704], ["N", 0.8333, 1.0, 0.4704], ["N", 0.6667, 0.1667, 0.4704], ["N", 0.8333, 0.5, 0.4704], ["N", 0.0, 0.8333, 0.4704], ["N", 1.0, 0.3333, 0.4704], ["Ga", 0.1667, 0.6667, 0.429], ["Ga", 0.3333, 1.0, 0.429], ["Ga", 0.1667, 0.1667, 0.429], ["Ga", 0.3333, 0.5, 0.429], ["Ga", 0.5, 0.8333, 0.429], ["Ga", 0.5, 0.3333, 0.429], ["Ga", 0.6667, 0.6667, 0.429], ["Ga", 0.8333, 1.0, 0.429], ["Ga", 0.6667, 0.1667, 0.429], ["Ga", 0.8333, 0.5, 0.429], ["Ga", 0.0, 0.8333, 0.429], ["Ga", 1.0, 0.3333, 0.429], ["N", 0.0, 0.5, 0.4154], ["N", 0.1667, 0.8333, 0.4154], ["N", 0.0, 0.0, 0.4154], ["N", 0.1667, 0.3333, 0.4154], ["N", 0.3333, 0.6667, 0.4154], ["N", 0.3333, 0.1667, 0.4154], ["N", 0.5, 0.5, 0.4154], ["N", 0.6667, 0.8333, 0.4154], ["N", 0.5, 0.0, 0.4154], ["N", 0.6667, 0.3333, 0.4154], ["N", 0.8333, 0.6667, 0.4154], ["N", 0.8333, 0.1667, 0.4154], ["Ga", 0.0, 0.5, 0.374], ["Ga", 0.1667, 0.8333, 0.374], ["Ga", 0.0, 0.0, 0.374], ["Ga", 0.1667, 0.3333, 0.374], ["Ga", 0.3333, 0.6667, 0.374], ["Ga", 0.3333, 0.1667, 0.374], ["Ga", 0.5, 0.5, 0.374], ["Ga", 0.6667, 0.8333, 0.374], ["Ga", 0.5, 0.0, 0.374], ["Ga", 0.6667, 0.3333, 0.374], ["Ga", 0.8333, 0.6667, 0.374], ["Ga", 0.8333, 0.1667, 0.374], ["N", 0.1667, 0.6667, 0.3605], ["N", 0.3333, 1.0, 0.3605], ["N", 0.1667, 0.1667, 0.3605], ["N", 0.3333, 0.5, 0.3605], ["N", 0.5, 0.8333, 0.3605], ["N", 0.5, 0.3333, 0.3605], ["N", 0.6667, 0.6667, 0.3605], ["N", 0.8333, 1.0, 0.3605], ["N", 0.6667, 0.1667, 0.3605], ["N", 0.8333, 0.5, 0.3605], ["N", 0.0, 0.8333, 0.3605], ["N", 1.0, 0.3333, 0.3605], ["H", 0.3333, 1.0, 0.3389], ["H", 0.1667, 0.1667, 0.3389], ["H", 0.3333, 0.5, 0.3389], ["H", 0.5, 0.8333, 0.3389], ["H", 0.6667, 0.6667, 0.3389], ["H", 0.6667, 0.1667, 0.3389], ["H", 0.8333, 0.5, 0.3389], ["H", 0.0, 0.8333, 0.3389], ["H", 1.0, 0.3333, 0.3389], ["Ga", 0.9938, 0.4976, 0.0015], ["Ga", 0.1634, 0.8324, 0.0068], ["Ga", 0.9894, 0.9973, 0.9985], ["Ga", 0.1547, 0.3281, 0.9996], ["Ga", 0.3303, 0.6637, 0.0005], ["Ga", 0.3257, 0.1685, 0.0004], ["Ga", 0.4959, 0.4969, 0.9981], ["Ga", 0.6625, 0.8327, 0.0008], ["Ga", 0.4988, 0.9979, 0.0003], ["Ga", 0.6619, 0.3348, 0.0025], ["Ga", 0.8303, 0.6637, 0.9993], ["Ga", 0.8275, 0.1676, 0.0003], ["N", 0.1632, 0.6647, 0.0135], ["N", 0.331, 0.0014, 0.0125], ["N", 0.1556, 0.1613, 0.0133], ["N", 0.3274, 0.4945, 0.0123], ["N", 0.494, 0.8307, 0.0151], ["N", 0.4939, 0.3321, 0.014], ["N", 0.6628, 0.6635, 0.0125], ["N", 0.8273, 0.0012, 0.0137], ["N", 0.6596, 0.1653, 0.0143], ["N", 0.8303, 0.5025, 0.0151], ["N", 0.9962, 0.8329, 0.0133], ["N", 0.9935, 0.332, 0.0149], ["Ga", 0.1665, 0.6648, 0.0557], ["Ga", 0.3353, 0.0022, 0.0554], ["Ga", 0.1645, 0.1659, 0.0546], ["Ga", 0.3329, 0.4987, 0.0543], ["Ga", 0.4997, 0.8332, 0.0554], ["Ga", 0.4995, 0.3339, 0.0551], ["Ga", 0.6657, 0.6657, 0.0543], ["Ga", 0.8327, 0.0007, 0.0548], ["Ga", 0.6664, 0.1664, 0.0552], ["Ga", 0.8332, 0.5008, 0.0556], ["Ga", 0.9976, 0.8334, 0.0554], ["Ga", 0.9992, 0.3326, 0.0554], ["N", 0.0, 0.5, 0.0685], ["N", 0.1667, 0.8333, 0.0685], ["N", 0.0, 0.0, 0.0685], ["N", 0.1667, 0.3333, 0.0685], ["N", 0.3333, 0.6667, 0.0685], ["N", 0.3333, 0.1667, 0.0685], ["N", 0.5, 0.5, 0.0685], ["N", 0.6667, 0.8333, 0.0685], ["N", 0.5, 0.0, 0.0685], ["N", 0.6667, 0.3333, 0.0685], ["N", 0.8333, 0.6667, 0.0685], ["N", 0.8333, 0.1667, 0.0685], ["Ga", 0.0, 0.5, 0.11], ["Ga", 0.1667, 0.8333, 0.11], ["Ga", 0.0, 0.0, 0.11], ["Ga", 0.1667, 0.3333, 0.11], ["Ga", 0.3333, 0.6667, 0.11], ["Ga", 0.3333, 0.1667, 0.11], ["Ga", 0.5, 0.5, 0.11], ["Ga", 0.6667, 0.8333, 0.11], ["Ga", 0.5, 0.0, 0.11], ["Ga", 0.6667, 0.3333, 0.11], ["Ga", 0.8333, 0.6667, 0.11], ["Ga", 0.8333, 0.1667, 0.11], ["N", 0.1667, 0.6667, 0.1235], ["N", 0.3333, 1.0, 0.1235], ["N", 0.1667, 0.1667, 0.1235], ["N", 0.3333, 0.5, 0.1235], ["N", 0.5, 0.8333, 0.1235], ["N", 0.5, 0.3333, 0.1235], ["N", 0.6667, 0.6667, 0.1235], ["N", 0.8333, 1.0, 0.1235], ["N", 0.6667, 0.1667, 0.1235], ["N", 0.8333, 0.5, 0.1235], ["N", 0.0, 0.8333, 0.1235], ["N", 1.0, 0.3333, 0.1235], ["Ga", 0.1667, 0.6667, 0.1649], ["Ga", 0.3333, 1.0, 0.1649], ["Ga", 0.1667, 0.1667, 0.1649], ["Ga", 0.3333, 0.5, 0.1649], ["Ga", 0.5, 0.8333, 0.1649], ["Ga", 0.5, 0.3333, 0.1649], ["Ga", 0.6667, 0.6667, 0.1649], ["Ga", 0.8333, 1.0, 0.1649], ["Ga", 0.6667, 0.1667, 0.1649], ["Ga", 0.8333, 0.5, 0.1649], ["Ga", 0.0, 0.8333, 0.1649], ["Ga", 1.0, 0.3333, 0.1649], ["N", 0.0, 0.5, 0.1785], ["N", 0.1667, 0.8333, 0.1785], ["N", 0.0, 0.0, 0.1785], ["N", 0.1667, 0.3333, 0.1785], ["N", 0.3333, 0.6667, 0.1785], ["N", 0.3333, 0.1667, 0.1785], ["N", 0.5, 0.5, 0.1785], ["N", 0.6667, 0.8333, 0.1785], ["N", 0.5, 0.0, 0.1785], ["N", 0.6667, 0.3333, 0.1785], ["N", 0.8333, 0.6667, 0.1785], ["N", 0.8333, 0.1667, 0.1785], ["Ga", 0.0, 0.5, 0.2199], ["Ga", 0.1667, 0.8333, 0.2199], ["Ga", 0.0, 0.0, 0.2199], ["Ga", 0.1667, 0.3333, 0.2199], ["Ga", 0.3333, 0.6667, 0.2199], ["Ga", 0.3333, 0.1667, 0.2199], ["Ga", 0.5, 0.5, 0.2199], ["Ga", 0.6667, 0.8333, 0.2199], ["Ga", 0.5, 0.0, 0.2199], ["Ga", 0.6667, 0.3333, 0.2199], ["Ga", 0.8333, 0.6667, 0.2199], ["Ga", 0.8333, 0.1667, 0.2199], ["N", 0.1667, 0.6667, 0.2335], ["N", 0.3333, 1.0, 0.2335], ["N", 0.1667, 0.1667, 0.2335], ["N", 0.3333, 0.5, 0.2335], ["N", 0.5, 0.8333, 0.2335], ["N", 0.5, 0.3333, 0.2335], ["N", 0.6667, 0.6667, 0.2335], ["N", 0.8333, 1.0, 0.2335], ["N", 0.6667, 0.1667, 0.2335], ["N", 0.8333, 0.5, 0.2335], ["N", 0.0, 0.8333, 0.2335], ["N", 1.0, 0.3333, 0.2335], ["H", 0.3333, 1.0, 0.255], ["H", 0.1667, 0.1667, 0.255], ["H", 0.3333, 0.5, 0.255], ["H", 0.5, 0.8333, 0.255], ["H", 0.6667, 0.6667, 0.255], ["H", 0.6667, 0.1667, 0.255], ["H", 0.8333, 0.5, 0.255], ["H", 0.0, 0.8333, 0.255], ["H", 1.0, 0.3333, 0.255], ["O", 0.4981, 0.828, 0.9176], ["O", 0.3448, 0.6834, 0.9618], ["O", 0.9747, 0.2218, 0.6248], ["Si", 0.4494, 0.4425, 0.8595], ["Nd", 0.3404, 0.6088, 0.8959], ["Si", 0.1003, 0.9453, 0.8956], ["O", 0.1245, 0.069, 0.8081], ["O", 0.4683, 0.1136, 0.779], ["Si", 0.4974, 0.1269, 0.7457], ["O", 0.8941, 0.4374, 0.7223], ["O", 0.4549, 0.5103, 0.7483], ["O", 0.8044, 0.5139, 0.8734], ["Nd", 0.0576, 0.159, 0.7661], ["Nd", 0.3899, 0.1918, 0.8137], ["O", 0.1085, 0.8346, 0.8744], ["O", 0.321, 0.0273, 0.8464], ["O", 0.687, 0.3011, 0.634], ["Si", 0.4503, 0.3616, 0.7556], ["O", 0.5018, 0.4671, 0.8269], ["O", 0.309, 0.1871, 0.9626], ["O", 0.0422, 0.2449, 0.8573], ["O", 0.9912, 0.9944, 0.8818], ["O", 0.1565, 0.6364, 0.6754], ["O", 0.1648, 0.2769, 0.7219], ["Si", 0.7419, 0.4551, 0.7878], ["O", 0.9039, 0.7378, 0.7275], ["O", 0.1055, 0.8238, 0.8188], ["Nd", 0.6581, 0.0848, 0.9174], ["Nd", 0.5118, 0.7311, 0.6604], ["Nd", 0.3485, 0.5193, 0.8028], ["O", 0.489, 0.5203, 0.6354], ["O", 0.1944, 0.8045, 0.6307], ["O", 0.313, 0.2948, 0.776], ["Si", 0.3808, 0.3216, 0.9427], ["O", 0.1029, 0.3015, 0.9626], ["O", 0.8457, 0.6768, 0.96], ["Si", 0.9643, 0.1275, 0.8809], ["Si", 0.812, 0.4147, 0.8499], ["Nd", 0.1178, 0.4731, 0.7132], ["O", 0.0691, 0.8274, 0.6847], ["O", 0.4902, 0.4661, 0.9589], ["O", 0.0449, 0.8676, 0.9255], ["Si", 0.4587, 0.8236, 0.8375], ["Si", 0.016, 0.9025, 0.8096], ["Nd", 0.4745, 0.3468, 0.6692], ["O", 0.314, 0.4629, 0.8572], ["O", 0.6968, 0.7297, 0.7523], ["O", 0.5498, 0.545, 0.8845], ["O", 0.9698, 0.4801, 0.9633], ["O", 0.6917, 0.3582, 0.9641], ["O", 0.3545, 0.1562, 0.6342], ["O", 0.2448, 0.0872, 0.9002], ["O", 0.5205, 0.0064, 0.6331], ["Si", 0.9614, 0.8519, 0.7019], ["Si", 0.627, 0.1498, 0.6512], ["O", 0.4937, 0.1004, 0.8943], ["O", 0.9562, 0.8799, 0.7757], ["Si", 0.8954, 0.8211, 0.9416], ["O", 0.6749, 0.468, 0.6885], ["O", 0.8792, 0.847, 0.8289], ["O", 0.1056, 0.3502, 0.8046], ["O", 0.4325, 0.7461, 0.808], ["Si", 0.2094, 0.8659, 0.8465], ["Si", 0.8281, 0.348, 0.9524], ["O", 0.5383, 0.1567, 0.6772], ["Si", 0.1174, 0.1523, 0.6988], ["Si", 0.4887, 0.8191, 0.9517], ["Si", 0.3915, 0.8175, 0.7244], ["Nd", 0.8747, 0.5269, 0.6743], ["O", 0.1317, 0.4666, 0.9153], ["O", 0.426, 0.2841, 0.8659], ["O", 0.758, 0.123, 0.6582], ["O", 0.8448, 0.1683, 0.821], ["O", 0.9255, 0.2473, 0.7481], ["O", 0.7905, 0.0538, 0.8725], ["Si", 0.4084, 0.1797, 0.8925], ["Si", 0.8201, 0.308, 0.7442], ["O", 0.4755, 0.2966, 0.9189], ["O", 0.6281, 0.8222, 0.9631], ["O", 0.5358, 0.6331, 0.7005], ["O", 0.8365, 0.8268, 0.6791], ["O", 0.9944, 0.9584, 0.6325], ["O", 0.7841, 0.7634, 0.9153], ["Si", 0.7259, 0.1117, 0.8455], ["O", 0.7353, 0.429, 0.8215], ["O", 0.4499, 0.2455, 0.7341], ["O", 0.8052, 0.1948, 0.962], ["O", 0.7179, 0.8389, 0.6321], ["O", 0.249, 0.1496, 0.6862], ["O", 0.9921, 0.1907, 0.9125], ["O", 0.0061, 0.1487, 0.676], ["O", 0.2764, 0.3491, 0.9223], ["Si", 0.9972, 0.3074, 0.83], ["O", 0.9256, 0.9487, 0.9622], ["O", 0.0212, 0.0054, 0.7177], ["O", 0.8369, 0.6798, 0.6336], ["O", 0.4045, 0.9717, 0.7318], ["O", 0.9723, 0.3624, 0.6733], ["O", 0.8322, 0.6173, 0.7791], ["Nd", 0.3011, 0.9726, 0.6693], ["O", 0.4255, 0.8354, 0.6906], ["Si", 0.5535, 0.6696, 0.7334], ["Si", 0.9296, 0.2176, 0.6583], ["Nd", 0.7091, 0.5053, 0.9189], ["O", 0.7213, 0.2448, 0.8586], ["O", 0.7953, 0.336, 0.919], ["Si", 0.8443, 0.7386, 0.7585], ["O", 0.3014, 0.6401, 0.6306], ["O", 0.81, 0.3694, 0.7752], ["O", 0.3006, 0.7846, 0.8501], ["O", 0.5244, 0.7642, 0.8605], ["O", 0.6598, 0.1895, 0.7369], ["O", 0.5742, 0.9926, 0.836], ["O", 0.4995, 0.9694, 0.9614], ["Nd", 0.7382, 0.7673, 0.8663], ["Si", 0.1664, 0.6507, 0.642], ["O", 0.2453, 0.6855, 0.7337], ["Si", 0.1196, 0.3305, 0.9294], ["Si", 0.8534, 0.8286, 0.6445], ["O", 0.0179, 0.5343, 0.6286], ["O", 0.9642, 0.429, 0.841], ["O", 0.5059, 0.7837, 0.7406], ["O", 0.584, 0.4038, 0.7766]]}, "structure_after_r2scan": {"lattice_angstrom": [[9.567, 5.524, 0.0], [-9.567, 5.524, 0.0], [0.0, 0.0, 47.242]], "sites_fractional": [["Ga", 0.0032, 0.5046, 0.5912], ["Ga", 0.1732, 0.8337, 0.5932], ["Ga", 0.0043, 0.9986, 0.5948], ["Ga", 0.162, 0.3303, 0.5896], ["Ga", 0.3332, 0.6633, 0.5922], ["Ga", 0.3406, 0.167, 0.5967], ["Ga", 0.5019, 0.5015, 0.5978], ["Ga", 0.6772, 0.8353, 0.5935], ["Ga", 0.5048, 0.0012, 0.5946], ["Ga", 0.671, 0.3288, 0.5956], ["Ga", 0.837, 0.6664, 0.5948], ["Ga", 0.8473, 0.1723, 0.5936], ["N", 0.1722, 0.669, 0.5782], ["N", 0.3391, 0.0012, 0.5804], ["N", 0.1703, 0.1663, 0.5816], ["N", 0.334, 0.4961, 0.5806], ["N", 0.5054, 0.832, 0.5819], ["N", 0.5064, 0.3364, 0.5823], ["N", 0.6689, 0.665, 0.5809], ["N", 0.84, 0.0024, 0.58], ["N", 0.6749, 0.1654, 0.5808], ["N", 0.8319, 0.4987, 0.5808], ["N", 0.005, 0.8317, 0.5803], ["N", 0.0042, 0.3405, 0.5777], ["Ga", 0.1674, 0.6676, 0.538], ["Ga", 0.3341, 0.0004, 0.5394], ["Ga", 0.1674, 0.1653, 0.5393], ["Ga", 0.3346, 0.4999, 0.5389], ["Ga", 0.5013, 0.834, 0.5396], ["Ga", 0.5011, 0.3343, 0.5406], ["Ga", 0.6666, 0.6656, 0.5397], ["Ga", 0.8342, 0.0003, 0.539], ["Ga", 0.6678, 0.1668, 0.5395], ["Ga", 0.8319, 0.4998, 0.5393], ["Ga", 0.0005, 0.8326, 0.5393], ["Ga", 0.9999, 0.3342, 0.5374], ["N", 0.0, 0.5, 0.5254], ["N", 0.1667, 0.8333, 0.5254], ["N", 0.0, 0.0, 0.5254], ["N", 0.1667, 0.3333, 0.5254], ["N", 0.3333, 0.6667, 0.5254], ["N", 0.3333, 0.1667, 0.5254], ["N", 0.5, 0.5, 0.5254], ["N", 0.6667, 0.8333, 0.5254], ["N", 0.5, 0.0, 0.5254], ["N", 0.6667, 0.3333, 0.5254], ["N", 0.8333, 0.6667, 0.5254], ["N", 0.8333, 0.1667, 0.5254], ["Ga", 0.0, 0.5, 0.484], ["Ga", 0.1667, 0.8333, 0.484], ["Ga", 0.0, 0.0, 0.484], ["Ga", 0.1667, 0.3333, 0.484], ["Ga", 0.3333, 0.6667, 0.484], ["Ga", 0.3333, 0.1667, 0.484], ["Ga", 0.5, 0.5, 0.484], ["Ga", 0.6667, 0.8333, 0.484], ["Ga", 0.5, 0.0, 0.484], ["Ga", 0.6667, 0.3333, 0.484], ["Ga", 0.8333, 0.6667, 0.484], ["Ga", 0.8333, 0.1667, 0.484], ["N", 0.1667, 0.6667, 0.4704], ["N", 0.3333, 1.0, 0.4704], ["N", 0.1667, 0.1667, 0.4704], ["N", 0.3333, 0.5, 0.4704], ["N", 0.5, 0.8333, 0.4704], ["N", 0.5, 0.3333, 0.4704], ["N", 0.6667, 0.6667, 0.4704], ["N", 0.8333, 1.0, 0.4704], ["N", 0.6667, 0.1667, 0.4704], ["N", 0.8333, 0.5, 0.4704], ["N", 0.0, 0.8333, 0.4704], ["N", 1.0, 0.3333, 0.4704], ["Ga", 0.1667, 0.6667, 0.429], ["Ga", 0.3333, 1.0, 0.429], ["Ga", 0.1667, 0.1667, 0.429], ["Ga", 0.3333, 0.5, 0.429], ["Ga", 0.5, 0.8333, 0.429], ["Ga", 0.5, 0.3333, 0.429], ["Ga", 0.6667, 0.6667, 0.429], ["Ga", 0.8333, 1.0, 0.429], ["Ga", 0.6667, 0.1667, 0.429], ["Ga", 0.8333, 0.5, 0.429], ["Ga", 0.0, 0.8333, 0.429], ["Ga", 1.0, 0.3333, 0.429], ["N", 0.0, 0.5, 0.4154], ["N", 0.1667, 0.8333, 0.4154], ["N", 0.0, 0.0, 0.4154], ["N", 0.1667, 0.3333, 0.4154], ["N", 0.3333, 0.6667, 0.4154], ["N", 0.3333, 0.1667, 0.4154], ["N", 0.5, 0.5, 0.4154], ["N", 0.6667, 0.8333, 0.4154], ["N", 0.5, 0.0, 0.4154], ["N", 0.6667, 0.3333, 0.4154], ["N", 0.8333, 0.6667, 0.4154], ["N", 0.8333, 0.1667, 0.4154], ["Ga", 0.0, 0.5, 0.374], ["Ga", 0.1667, 0.8333, 0.374], ["Ga", 0.0, 0.0, 0.374], ["Ga", 0.1667, 0.3333, 0.374], ["Ga", 0.3333, 0.6667, 0.374], ["Ga", 0.3333, 0.1667, 0.374], ["Ga", 0.5, 0.5, 0.374], ["Ga", 0.6667, 0.8333, 0.374], ["Ga", 0.5, 0.0, 0.374], ["Ga", 0.6667, 0.3333, 0.374], ["Ga", 0.8333, 0.6667, 0.374], ["Ga", 0.8333, 0.1667, 0.374], ["N", 0.1667, 0.6667, 0.3605], ["N", 0.3333, 1.0, 0.3605], ["N", 0.1667, 0.1667, 0.3605], ["N", 0.3333, 0.5, 0.3605], ["N", 0.5, 0.8333, 0.3605], ["N", 0.5, 0.3333, 0.3605], ["N", 0.6667, 0.6667, 0.3605], ["N", 0.8333, 1.0, 0.3605], ["N", 0.6667, 0.1667, 0.3605], ["N", 0.8333, 0.5, 0.3605], ["N", 0.0, 0.8333, 0.3605], ["N", 1.0, 0.3333, 0.3605], ["H", 0.3333, 1.0, 0.3389], ["H", 0.1667, 0.1667, 0.3389], ["H", 0.3333, 0.5, 0.3389], ["H", 0.5, 0.8333, 0.3389], ["H", 0.6667, 0.6667, 0.3389], ["H", 0.6667, 0.1667, 0.3389], ["H", 0.8333, 0.5, 0.3389], ["H", 0.0, 0.8333, 0.3389], ["H", 1.0, 0.3333, 0.3389], ["Ga", 0.9948, 0.4979, 0.0008], ["Ga", 0.1648, 0.8335, 0.0061], ["Ga", 0.9904, 0.998, 0.9983], ["Ga", 0.1569, 0.3304, 0.9991], ["Ga", 0.3327, 0.6655, 0.9998], ["Ga", 0.3276, 0.171, 0.9994], ["Ga", 0.4986, 0.4989, 0.9977], ["Ga", 0.6645, 0.8332, 0.0008], ["Ga", 0.5015, 0.9998, 0.9998], ["Ga", 0.6634, 0.3364, 0.0018], ["Ga", 0.8323, 0.6645, 0.9985], ["Ga", 0.8287, 0.1689, 0.9995], ["N", 0.1648, 0.6655, 0.0131], ["N", 0.3328, 0.0032, 0.012], ["N", 0.1574, 0.1628, 0.0129], ["N", 0.33, 0.4966, 0.0121], ["N", 0.4958, 0.8324, 0.0149], ["N", 0.4955, 0.3335, 0.0138], ["N", 0.6654, 0.6644, 0.0125], ["N", 0.8288, 0.0029, 0.0134], ["N", 0.6616, 0.1671, 0.014], ["N", 0.832, 0.5036, 0.0148], ["N", 0.9976, 0.8338, 0.0132], ["N", 0.9948, 0.3325, 0.0146], ["Ga", 0.1666, 0.6647, 0.0554], ["Ga", 0.3356, 0.0026, 0.055], ["Ga", 0.1647, 0.1661, 0.0543], ["Ga", 0.3332, 0.4989, 0.054], ["Ga", 0.4998, 0.8334, 0.0552], ["Ga", 0.4997, 0.3341, 0.0548], ["Ga", 0.6661, 0.6656, 0.0542], ["Ga", 0.8328, 0.0011, 0.0546], ["Ga", 0.6666, 0.1668, 0.0549], ["Ga", 0.8333, 0.5009, 0.0553], ["Ga", 0.9976, 0.8334, 0.0552], ["Ga", 0.9992, 0.3325, 0.0551], ["N", 0.0, 0.5, 0.0685], ["N", 0.1667, 0.8333, 0.0685], ["N", 0.0, 0.0, 0.0685], ["N", 0.1667, 0.3333, 0.0685], ["N", 0.3333, 0.6667, 0.0685], ["N", 0.3333, 0.1667, 0.0685], ["N", 0.5, 0.5, 0.0685], ["N", 0.6667, 0.8333, 0.0685], ["N", 0.5, 0.0, 0.0685], ["N", 0.6667, 0.3333, 0.0685], ["N", 0.8333, 0.6667, 0.0685], ["N", 0.8333, 0.1667, 0.0685], ["Ga", 0.0, 0.5, 0.11], ["Ga", 0.1667, 0.8333, 0.11], ["Ga", 0.0, 0.0, 0.11], ["Ga", 0.1667, 0.3333, 0.11], ["Ga", 0.3333, 0.6667, 0.11], ["Ga", 0.3333, 0.1667, 0.11], ["Ga", 0.5, 0.5, 0.11], ["Ga", 0.6667, 0.8333, 0.11], ["Ga", 0.5, 0.0, 0.11], ["Ga", 0.6667, 0.3333, 0.11], ["Ga", 0.8333, 0.6667, 0.11], ["Ga", 0.8333, 0.1667, 0.11], ["N", 0.1667, 0.6667, 0.1235], ["N", 0.3333, 1.0, 0.1235], ["N", 0.1667, 0.1667, 0.1235], ["N", 0.3333, 0.5, 0.1235], ["N", 0.5, 0.8333, 0.1235], ["N", 0.5, 0.3333, 0.1235], ["N", 0.6667, 0.6667, 0.1235], ["N", 0.8333, 1.0, 0.1235], ["N", 0.6667, 0.1667, 0.1235], ["N", 0.8333, 0.5, 0.1235], ["N", 0.0, 0.8333, 0.1235], ["N", 1.0, 0.3333, 0.1235], ["Ga", 0.1667, 0.6667, 0.1649], ["Ga", 0.3333, 1.0, 0.1649], ["Ga", 0.1667, 0.1667, 0.1649], ["Ga", 0.3333, 0.5, 0.1649], ["Ga", 0.5, 0.8333, 0.1649], ["Ga", 0.5, 0.3333, 0.1649], ["Ga", 0.6667, 0.6667, 0.1649], ["Ga", 0.8333, 1.0, 0.1649], ["Ga", 0.6667, 0.1667, 0.1649], ["Ga", 0.8333, 0.5, 0.1649], ["Ga", 0.0, 0.8333, 0.1649], ["Ga", 1.0, 0.3333, 0.1649], ["N", 0.0, 0.5, 0.1785], ["N", 0.1667, 0.8333, 0.1785], ["N", 0.0, 0.0, 0.1785], ["N", 0.1667, 0.3333, 0.1785], ["N", 0.3333, 0.6667, 0.1785], ["N", 0.3333, 0.1667, 0.1785], ["N", 0.5, 0.5, 0.1785], ["N", 0.6667, 0.8333, 0.1785], ["N", 0.5, 0.0, 0.1785], ["N", 0.6667, 0.3333, 0.1785], ["N", 0.8333, 0.6667, 0.1785], ["N", 0.8333, 0.1667, 0.1785], ["Ga", 0.0, 0.5, 0.2199], ["Ga", 0.1667, 0.8333, 0.2199], ["Ga", 0.0, 0.0, 0.2199], ["Ga", 0.1667, 0.3333, 0.2199], ["Ga", 0.3333, 0.6667, 0.2199], ["Ga", 0.3333, 0.1667, 0.2199], ["Ga", 0.5, 0.5, 0.2199], ["Ga", 0.6667, 0.8333, 0.2199], ["Ga", 0.5, 0.0, 0.2199], ["Ga", 0.6667, 0.3333, 0.2199], ["Ga", 0.8333, 0.6667, 0.2199], ["Ga", 0.8333, 0.1667, 0.2199], ["N", 0.1667, 0.6667, 0.2335], ["N", 0.3333, 1.0, 0.2335], ["N", 0.1667, 0.1667, 0.2335], ["N", 0.3333, 0.5, 0.2335], ["N", 0.5, 0.8333, 0.2335], ["N", 0.5, 0.3333, 0.2335], ["N", 0.6667, 0.6667, 0.2335], ["N", 0.8333, 1.0, 0.2335], ["N", 0.6667, 0.1667, 0.2335], ["N", 0.8333, 0.5, 0.2335], ["N", 0.0, 0.8333, 0.2335], ["N", 1.0, 0.3333, 0.2335], ["H", 0.3333, 1.0, 0.255], ["H", 0.1667, 0.1667, 0.255], ["H", 0.3333, 0.5, 0.255], ["H", 0.5, 0.8333, 0.255], ["H", 0.6667, 0.6667, 0.255], ["H", 0.6667, 0.1667, 0.255], ["H", 0.8333, 0.5, 0.255], ["H", 0.0, 0.8333, 0.255], ["H", 1.0, 0.3333, 0.255], ["O", 0.5108, 0.8343, 0.9173], ["O", 0.3515, 0.6894, 0.9612], ["O", 0.9527, 0.2174, 0.6265], ["Si", 0.457, 0.4518, 0.8581], ["Nd", 0.358, 0.6128, 0.8966], ["Si", 0.1035, 0.9555, 0.8952], ["O", 0.1267, 0.0869, 0.8081], ["O", 0.4557, 0.1206, 0.7779], ["Si", 0.495, 0.1387, 0.745], ["O", 0.8913, 0.4488, 0.7219], ["O", 0.4614, 0.5298, 0.7505], ["O", 0.8118, 0.5203, 0.8743], ["Nd", 0.0613, 0.1727, 0.7656], ["Nd", 0.3826, 0.2019, 0.8125], ["O", 0.1143, 0.8484, 0.8736], ["O", 0.3266, 0.0444, 0.8467], ["O", 0.6928, 0.3034, 0.6342], ["Si", 0.4539, 0.3769, 0.7558], ["O", 0.4982, 0.4673, 0.825], ["O", 0.315, 0.1953, 0.9617], ["O", 0.0473, 0.2509, 0.8568], ["O", 0.9887, 0.001, 0.8827], ["O", 0.1537, 0.638, 0.6763], ["O", 0.1651, 0.29, 0.7217], ["Si", 0.7433, 0.4704, 0.7884], ["O", 0.914, 0.7523, 0.7288], ["O", 0.1109, 0.8439, 0.8182], ["Nd", 0.6535, 0.0899, 0.9169], ["Nd", 0.5102, 0.7317, 0.6611], ["Nd", 0.3467, 0.5229, 0.8031], ["O", 0.4846, 0.5178, 0.6358], ["O", 0.1996, 0.812, 0.6316], ["O", 0.3124, 0.3075, 0.7753], ["Si", 0.3885, 0.3299, 0.9417], ["O", 0.1118, 0.3141, 0.962], ["O", 0.852, 0.6777, 0.9593], ["Si", 0.9686, 0.1386, 0.8812], ["Si", 0.8165, 0.4234, 0.8499], ["Nd", 0.1096, 0.4781, 0.7142], ["O", 0.0726, 0.8391, 0.6845], ["O", 0.4975, 0.4726, 0.9585], ["O", 0.0515, 0.8758, 0.9251], ["Si", 0.4615, 0.8304, 0.837], ["Si", 0.0178, 0.9199, 0.81], ["Nd", 0.4741, 0.3495, 0.6693], ["O", 0.3228, 0.475, 0.8571], ["O", 0.7034, 0.7504, 0.7502], ["O", 0.5626, 0.5565, 0.8825], ["O", 0.9696, 0.4797, 0.9628], ["O", 0.6915, 0.3596, 0.9635], ["O", 0.3566, 0.1604, 0.634], ["O", 0.2458, 0.1011, 0.8994], ["O", 0.5226, 0.0125, 0.6335], ["Si", 0.9658, 0.8621, 0.7025], ["Si", 0.6248, 0.1536, 0.6525], ["O", 0.4905, 0.1024, 0.8941], ["O", 0.9553, 0.8984, 0.7764], ["Si", 0.9007, 0.8226, 0.941], ["O", 0.677, 0.4822, 0.6864], ["O", 0.883, 0.8623, 0.8301], ["O", 0.1078, 0.3572, 0.8041], ["O", 0.439, 0.7502, 0.8079], ["Si", 0.2158, 0.8825, 0.8456], ["Si", 0.8275, 0.349, 0.9517], ["O", 0.5321, 0.1661, 0.677], ["Si", 0.1198, 0.1635, 0.699], ["Si", 0.4974, 0.8232, 0.9512], ["Si", 0.3935, 0.83, 0.7225], ["Nd", 0.8771, 0.53, 0.6735], ["O", 0.144, 0.483, 0.9147], ["O", 0.432, 0.2938, 0.8646], ["O", 0.7494, 0.1247, 0.6632], ["O", 0.8483, 0.1748, 0.8212], ["O", 0.931, 0.2665, 0.7484], ["O", 0.7933, 0.0657, 0.8736], ["Si", 0.4094, 0.1857, 0.8907], ["Si", 0.8207, 0.322, 0.7447], ["O", 0.4815, 0.3064, 0.9173], ["O", 0.6323, 0.8197, 0.9632], ["O", 0.5266, 0.6358, 0.7011], ["O", 0.8385, 0.8344, 0.68], ["O", 0.9899, 0.9625, 0.6325], ["O", 0.7889, 0.7633, 0.9149], ["Si", 0.7284, 0.1204, 0.8454], ["O", 0.7422, 0.4462, 0.8221], ["O", 0.4541, 0.2638, 0.7334], ["O", 0.8051, 0.1955, 0.9612], ["O", 0.7125, 0.8364, 0.633], ["O", 0.2514, 0.1611, 0.6861], ["O", 0.0021, 0.2059, 0.9123], ["O", 0.0071, 0.1564, 0.6762], ["O", 0.2869, 0.3645, 0.9219], ["Si", 0.0002, 0.3139, 0.8298], ["O", 0.9282, 0.9484, 0.962], ["O", 0.0256, 0.0174, 0.7181], ["O", 0.8405, 0.6847, 0.6343], ["O", 0.4051, 0.985, 0.7296], ["O", 0.968, 0.3675, 0.6741], ["O", 0.8275, 0.6335, 0.78], ["Nd", 0.3012, 0.9813, 0.6691], ["O", 0.4235, 0.8462, 0.6884], ["Si", 0.5543, 0.6849, 0.7335], ["Si", 0.9203, 0.2193, 0.6603], ["Nd", 0.7138, 0.5098, 0.9174], ["O", 0.7213, 0.2529, 0.8579], ["O", 0.7942, 0.3378, 0.9184], ["Si", 0.847, 0.7556, 0.7588], ["O", 0.3054, 0.6473, 0.6315], ["O", 0.8141, 0.3881, 0.7753], ["O", 0.3051, 0.7997, 0.8482], ["O", 0.5265, 0.7735, 0.8609], ["O", 0.6601, 0.2016, 0.7379], ["O", 0.5796, 0.999, 0.8355], ["O", 0.5089, 0.9741, 0.9608], ["Nd", 0.7424, 0.7877, 0.8673], ["Si", 0.1695, 0.6573, 0.6432], ["O", 0.2521, 0.6936, 0.7324], ["Si", 0.1292, 0.3461, 0.9288], ["Si", 0.8522, 0.8318, 0.6454], ["O", 0.0215, 0.5426, 0.6289], ["O", 0.9673, 0.4351, 0.8409], ["O", 0.515, 0.8066, 0.7385], ["O", 0.5838, 0.411, 0.7773]]}, "definitions": "The barrier for holes is the channel's valence edge less the insulator's, and that for electrons is the insulator's conduction edge less the channel's. By our own rule, the glass's valence edge passes over one filled level for every 20 anions, which in oxides usually puts it 0.2 to 0.7 eV under the highest, and with nitrogen can put it further. Its conduction edge passes over up to as many empty levels that are spread over fewer than ten atoms.", "run_times": ["r²SCAN and HSE06 on the channel's crystal in our DFT code (4 atoms): 11 s on 16 vCPUs (Intel Xeon).", "melt, quench and vibrations of the glass with PET-MAD, 6 runs (114 atoms): 889 to 2,690 s each on 4 vCPUs (AMD EPYC, Intel Xeon).", "r²SCAN relaxation of the glass in our DFT code, 6 runs (114 atoms): 213 to 522 s each on 16 vCPUs (AMD EPYC, Intel Xeon).", "levels of the glass in our DFT code, once with HSE06 and twice with dielectric-dependent PBE0, 6 runs (114 atoms): 243 to 444 s each on 16 vCPUs (AMD EPYC, Intel Xeon).", "melt and quench of the insulator on the channel with PET-MAD, 10 runs (291 atoms): 892 to 2,633 s each on 16 vCPUs (AMD EPYC, Intel Xeon).", "r²SCAN relaxation of the stack in our DFT code, 10 runs (381 atoms): 456 to 817 s each on 16 vCPUs (AMD EPYC)."]}